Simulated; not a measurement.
{"formula": "Cr0.25Ru0.75O2", "space_group": "P4_2/mnm", "property": "random alloy", "of": {"alloy": "Cr1-xRuxO2", "x": 0.75}, "method": {"name": "r²SCAN+U (U = 1 eV on Cr) on a special quasirandom cell of 60 atoms, at 0 K and without the entropy of mixing", "program": "Our DFT code, and icet 4.0 for the arrangement", "known_error": "We have no test on such alloys, and in our tests on eight alloys of two metals, the mixing energy missed the measured or fitted one by 17 meV per atom on average, and by 48 in Cu–Au."}, "notes": ["r²SCAN+U can choose the wrong magnetic order for an end member, or give one to a crystal that really has none.", "Spin–orbit coupling is left out, though it is strong on Ru, and can change or remove the moments, and with them the order and any gap.", "The distances are means over each shared site's 6 nearest atoms.", "The formation energy is relative to hcp Ru, Cr's fitted energy and O₂'s fitted energy."], "caution": "Some of these results are doubtful; see the notes after them.", "structure": {"cell": {"a": 4.536, "c": 3.023}, "sites": [[{"Cr": 0.25, "Ru": 0.75}, "2a", 0, 0, 0], ["O", "4f", 0.3031, 0.3031, 0]], "relaxed_in": "r²SCAN+U", "starting_structure": "one between the relaxed CrO2 and RuO2, both begun in the structure of CrO2, which is a measured one from the Crystallography Open Database"}, "values": {"mixing_energy_meV_per_atom": -6.3, "interaction_parameter_eV_per_shared_site": -0.1, "formation_energy_eV_per_atom": -1.495, "net_spin_moment_μB_per_atom": 0.04, "mean_sizes_of_spin_moments_in_atomic_spheres_μB": {"Ru": 0.94, "Cr": 2.23, "O": 0.08}, "density_g_per_cm3": 6.45, "volume_Å3_per_atom": 10.37, "volume_above_vegards_law_percent": 1.4, "mean_nearest_neighbour_distances_Å": {"Cr–O": 1.95, "Ru–O": 1.96}}, "ground_state": {"method": "r²SCAN+U", "program": "our DFT code", "energy_above_hull_meV_per_atom": 7}, "repeats": [{"of": "a random alloy's supercell", "report": ["It gave no result. Starting VASP from the orbitals of an alloy's cell hasn't been set up."]}], "notes_on_the_results": {"notes": ["Those differ slightly, which adds to the error of any difference between the runs, and can by itself fail a check.", "Among measured and predicted phases the hull is of CrRu3O8 (Immm), and lies 13 meV per atom below the end members in this structure, from which the mixing energy is taken.", "The mixing energy takes the end members on the cell's own k-points, and would be −6.3 meV per atom with them on their usual meshes. In our tests on small cells of metals, the k-points left errors of up to 4 meV per atom in the mixing energy.", "The cell's spins were started in the ferromagnetic order that was found for CrO2, with its ions' orbitals filled as in the end members. Another cell, which was started in RuO2's order, gave a mixing energy of −5.0 meV per atom, at x = 0.75. No other start was tried, so a lower state may exist, and a real alloy's spins may be disordered. The mixing energy is taken from each end member's own lowest state, which for RuO2 is antiferromagnetic.", "Of its spins, 10 of the 15 on Ru and 3 of the 3 on O ended against the net moment, and 10 of the 15 on Ru had turned over.", "The cell comes out as a metal with its U, which suits insulators: a U favours moments, and an order of charges or orbitals that would open a gap can be missed.", "The structure is the supercell's average, in CrO2's symmetry, and the atoms lie up to 0.10 Å from its sites. A learned potential took the relaxation's first steps, and DFT finished it.", "The crystal lies 7 meV per atom above another structure of this formula, one from our own calculations in space group Immm. That structure has a formation energy of −1.502 eV per atom and 10.4 Å³ per atom, and is listed with 12 atoms in its primitive cell. On its own mesh of k-points, that structure's gap is zero in r²SCAN+U (a full calculation may find another magnetic order, and a gap that differs by about 1 eV)."]}, "run_times": {"this_property": ["Our DFT code, r²SCAN+U single point, 30 runs: from 4 s (6 atoms, 144 k-points, spin-polarised) to 29 s (24 atoms, 128 k-points, spin-polarised, light settings) on 4 vCPUs, summing to 5.6 min.", "Our DFT code, r²SCAN+U single point, 3 runs (spin-polarised): from 8 s (12 atoms, 256 k-points, light settings) to 23 s (24 atoms, 384 k-points) on 16 vCPUs (AMD EPYC), summing to 43 s.", "Our DFT code, r²SCAN+U single point (12 atoms, 780 k-points, spin-polarised): 4 s on one H100 GPU.", "Our DFT code, r²SCAN+U search for the lowest filling of the orbitals, 2 runs (6 atoms, 54 k-points, spin-polarised, light settings): 3 to 4 s each on 4 vCPUs (Intel Xeon).", "Our DFT code, r²SCAN+U relaxation, 2 runs (spin-polarised, 6 steps): 7 s (6 atoms, 648 k-points) and 48 s (12 atoms, 360 k-points) on 4 vCPUs.", "Our DFT code, r²SCAN+U relaxation, 3 runs (spin-polarised): from 18 s (12 atoms, 350 k-points, 8 steps) to 23 s (24 atoms, 100 k-points, 6 steps) on 16 vCPUs (AMD EPYC), summing to 62 s.", "Our DFT code, r²SCAN+U single point with band energies, 2 runs (6 atoms, 1,536 k-points, spin-polarised): 8 s (bands at 8 k-points) and 25 s (bands at 344 k-points) on 4 vCPUs (Intel Xeon 6975P-C).", "The learned potential PET-MAD, first guess at the structure, which DFT may not use (6 atoms): 15 s on 4 vCPUs (AMD EPYC).", "Our DFT code, r²SCAN single point, 11 runs: from 4 s (6 atoms, 432 k-points, light settings) to 33 s (6 atoms, 1,408 k-points, spin-polarised) on 4 vCPUs, summing to 2.0 min.", "Our DFT code, r²SCAN single point, 2 runs (spin-polarised): 3 s (12 atoms, 216 k-points, light settings) and 29 s (6 atoms, 1,680 k-points) on 16 vCPUs (AMD EPYC).", "Our DFT code, r²SCAN relaxation, 2 runs (6 atoms, 588 k-points): 10 s (5 steps) and 16 s (6 steps) on 4 vCPUs (Intel Xeon).", "Our DFT code, r²SCAN relaxation, 2 runs (6 atoms, 5 steps): 4 s (1,408 k-points) and 11 s (588 k-points, spin-polarised) on 16 vCPUs (AMD EPYC).", "Our DFT code, r²SCAN single point with band energies (6 atoms, 1,408 k-points, bands at 527 k-points, spin-polarised): 13 s on 16 vCPUs (AMD EPYC).", "The learned potential PET-OMat, relaxations of the shaken end members, with the choice of their supercell (60 atoms): 24 s on 4 vCPUs (AMD EPYC).", "icet and the learned potential PET-OMat, search for a special quasirandom structure, and its relaxation to start DFT from (60 atoms): 25 s on 4 vCPUs (AMD EPYC).", "Our DFT code, r²SCAN+U relaxation, unconverged, 2 runs (60 atoms, 80 k-points, spin-polarised, 6 steps): 12 to 15 min each on 16 vCPUs.", "Our DFT code, r²SCAN+U relaxation (60 atoms, 80 k-points, spin-polarised, 5 steps): 5.3 min on 16 vCPUs (AMD EPYC).", "Our DFT code, r²SCAN+U single point, 3 runs (spin-polarised): from 38 s (6 atoms, 1,680 k-points) to 7.8 min (60 atoms, 168 k-points) on 16 vCPUs, summing to 14 min.", "Our DFT code, r²SCAN+U relaxation, unconverged, 2 runs (60 atoms, 80 k-points, spin-polarised, 6 steps): 68 to 93 min each on 16 vCPUs.", "Our DFT code, r²SCAN+U relaxation, unconverged (60 atoms, 80 k-points, spin-polarised, 6 steps): 3.2 h on 32 vCPUs (Intel Xeon).", "Our DFT code, r²SCAN+U relaxation, with its SCF unconverged, 2 runs (60 atoms, 80 k-points, spin-polarised): 31 to 41 min each on 16 vCPUs (AMD EPYC).", "Our DFT code, r²SCAN+U relaxation (60 atoms, 80 k-points, spin-polarised, 4 steps): 93 min on 32 vCPUs (Intel Xeon).", "Together these used 229 vCPU-hours and 4 s of an H100.", "Its runs, timed or not, include those on its pure end members."]}}